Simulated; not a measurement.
{"formula": "SrCuAlSe3", "space_group": "P2_1/m", "property": "band gap", "method": {"name": "HSE06, without phonons or spin–orbit coupling, but for the values that name the coupling", "program": "dft", "known_error": "In our tests on 80 compounds of Cu or Ag, HSE06 missed the measured gap by 0.35 eV on average, and was usually too narrow."}, "structure": {"cell": {"a": 8.087, "b": 3.926, "c": 8.738, "beta": 105.47}, "sites": [["Sr", "2e", 0.1955, 0.25, 0.2542], ["Cu", "2e", 0.0667, 0.25, 0.5783], ["Al", "2e", 0.6674, 0.25, 0.1502], ["Se", "2e", 0.1213, 0.25, 0.8678], ["Se", "2e", 0.5529, 0.25, 0.8529], ["Se", "2e", 0.7532, 0.25, 0.4527]], "relaxed_in": "r²SCAN", "starting_structure": "a calculated one from the Open Quantum Materials Database"}, "values": {"band_gap_eV": 1.76, "gap_type": "direct", "valence_top_at": "Γ", "conduction_bottom_at": "Γ", "least_direct_gap_eV": 1.76, "band_gap_with_spin_orbit_eV": 1.75}, "ground_state": {"method": "r²SCAN", "program": "dft", "energy_above_hull_meV_per_atom": 95, "band_gap_eV": 1.17, "magnetic_order": "none"}, "notes_on_the_results": {"notes": ["The gap with spin–orbit coupling is HSE06's, less the 0.01 eV that the coupling takes from the gap in r²SCAN on this structure."]}, "run_times": {"this_property": ["HSE06 single point with band energies (12 atoms, 70 k-points, bands at 4 k-points): 38 s on 16 vCPUs (AMD EPYC).", "r²SCAN+SOC single point with band energies (12 atoms, 36 k-points, with a search for the band edges over many further k-points): 17 s on 16 vCPUs (AMD EPYC).", "Together these used 15 vCPU-minutes.", "Of these, the runs added for a study of the band edges with spin–orbit coupling (methods run: r²SCAN+SOC) used 4.5 vCPU-minutes.", "A calculation may also rest on runs that weren't added for it."]}}